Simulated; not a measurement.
{"material": "amorphous Ge₀.₆Zr₀.₄O₂ on monolayer WS₂", "family": "amorphous insulators on monolayer channels", "design": {"channel": "WS2", "host": "Ge", "guest": "Zr", "share": 0.4, "nitrogen": 0}, "what": "one periodic stack of amorphous Ge₀.₆Zr₀.₄O₂ and monolayer WS₂, with two interfaces", "formula": "W12Zr16Ge24H8O84S24", "method": "A stack is periodic, with one perfect trigonal prismatic sheet of 12 formula units between the two faces of a film of the insulator. The film was melted and quenched alone by the learned potential PET-MAD, with every mass set to 25 u, and four hydrogens on each face, which extra anions balance (two H₂O in an oxide). Restraints kept it within 21 Å, the anions apart, and each hydrogen on an anion near its face. That potential, with D3's dispersion, laid the sheet on the film and set the stack's height. Then r²SCAN+rVV10 relaxed its atoms for up to about eight steps at Γ, and r²SCAN at one other k-point lined up the sheet and the film's middle by the potentials at their atoms. The insulator's edges are medians over 6 cells of the glass alone, which PET-MAD quenched and r²SCAN relaxed. They are from PBE0 with 1/ε∞ of exact exchange, in one snapshot of PET-MAD's zero-point and 300 K vibrations. The sheet is cut from the 2H crystal, as r²SCAN+rVV10 relaxes that. Its edges are the free sheet's in HSE06, each moved as spin–orbit coupling moves r²SCAN's. The code is our DFT code, but for the crystal, the spin–orbit shifts and the glass's ε∞, which are VASP's.", "check_against_measurements": {"summary": "This method failed its check, against 20 barriers for holes by photoemission on MoS₂ and WS₂ of one or more layers. A change of insulator was 1.31 eV off (root mean square), where 0.5 was allowed and predicting no change gives 1.28. The values were 1.0 eV off, and the worst, one each of TiO₂ and ZnO, 2.5 eV. Three changes of channel on silica were 0.95 eV off, against 0.57. Six conduction edges by internal photoemission were from 0.4 eV too low to 1.4 eV too high. These figures are from before hydrogen was tethered to the anions in the melt. The channel's gap, which the barrier for electrons subtracts, is unchecked, as are the density, the permittivity and the bonds.", "properties": {}}, "caveats": ["The barriers rest on the dipoles of the film's faces, which the potential and the assumed amount of hydrogen set, and the standard errors leave that out. The potential feels no long-range field, and nothing keeps a film unpolarised. So a stack's barriers are for the film's middle, between faces whose own can differ by 2 eV. An insulator that is grown on a sheet may meet it quite differently, and its screening of the sheet's gap isn't included.", "A stack has a gap if r²SCAN gives it over 0.3 eV at its one k-point. The others are averaged in, and the mean is unsound if they are the majority.", "By our own rule, a cell is partly crystallised if its cations' strongest Bragg peak is over half a perfect crystal's. Glassy ones have 0.15 to 0.4 of it, and some lie between.", "The hybrid's gaps of these glasses can miss those of real films by about 2 eV either way. Silica's is 9.9 eV against a measured 8.9 (Afanas'ev and Stesmans, 2000).", "The quick quench leaves defects in some films, such as molecules of water, or silicon with under four anions."], "this_stack": {"electron_barrier_ev": 0.666, "hole_barrier_ev": 3.58, "r2scan_gap_at_one_k_point_ev": 2.385}, "mean_of_all_stacks": {"electron_barrier_ev": 1.035, "hole_barrier_ev": 3.21, "percent_with_a_gap": 93.75}, "partly_crystallised": false, "strongest_bragg_peak_of_the_cations": 0.21, "closest_pair_across_without_hydrogen": {"atoms": "S–O", "angstrom": 3.07}, "hydrogens_on_no_anion": 0, "oxygens_with_two_or_more_hydrogens": 1, "quench_ps": 14.7, "structure_from_learned_potential": {"lattice_angstrom": [[10.97, 0.0, 0.0], [-5.485, 9.5, 0.0], [0.0, 0.0, 25.744]], "sites_fractional": [["W", 0.1566, 0.6628, 0.065], ["S", 0.8227, 0.33, 0.0047], ["S", 0.8233, 0.33, 0.1259], ["W", 0.323, 0.9968, 0.0655], ["S", 0.9899, 0.6636, 0.0049], ["S", 0.9905, 0.662, 0.1259], ["W", 0.1562, 0.1639, 0.0659], ["S", 0.8246, 0.8293, 0.0059], ["S", 0.8232, 0.8305, 0.1265], ["W", 0.3233, 0.4969, 0.0651], ["S", 0.9898, 0.1628, 0.0047], ["S", 0.9893, 0.1637, 0.1261], ["W", 0.4907, 0.8302, 0.0651], ["S", 0.1567, 0.4967, 0.0042], ["S", 0.1567, 0.4968, 0.1257], ["W", 0.4897, 0.3305, 0.0651], ["S", 0.1559, 0.9965, 0.0056], ["S", 0.1568, 0.9967, 0.1269], ["W", 0.6566, 0.6632, 0.0659], ["S", 0.323, 0.3295, 0.0046], ["S", 0.3238, 0.3309, 0.1261], ["W", 0.8235, 0.997, 0.0654], ["S", 0.4914, 0.6639, 0.0047], ["S", 0.4899, 0.6641, 0.1261], ["W", 0.6565, 0.1634, 0.0654], ["S", 0.3238, 0.8307, 0.0046], ["S", 0.3237, 0.8303, 0.1253], ["W", 0.8234, 0.4964, 0.0653], ["S", 0.4893, 0.1628, 0.005], ["S", 0.4891, 0.1643, 0.1253], ["W", 0.9902, 0.8292, 0.0663], ["S", 0.6571, 0.4976, 0.0051], ["S", 0.6568, 0.4964, 0.1262], ["W", 0.99, 0.3299, 0.0651], ["S", 0.657, 0.9977, 0.0047], ["S", 0.6567, 0.9966, 0.1256], ["Ge", 0.1666, 0.8813, 0.7817], ["O", 0.3843, 0.2792, 0.5896], ["O", 0.0801, 0.2393, 0.77], ["Zr", 0.5159, 0.9835, 0.6583], ["Zr", 0.8015, 0.6446, 0.5854], ["O", 0.5758, 0.9946, 0.3088], ["Ge", 0.1396, 0.4166, 0.7702], ["Ge", 0.614, 0.9147, 0.4196], ["O", 0.9238, 0.8028, 0.4334], ["O", 0.7526, 0.982, 0.5564], ["Zr", 0.0315, 0.7072, 0.484], ["O", 0.1574, 0.0286, 0.8002], ["Ge", 0.037, 0.801, 0.378], ["O", 0.6844, 0.7059, 0.5508], ["O", 0.7345, 0.1549, 0.6322], ["O", 0.3518, 0.7867, 0.6814], ["Ge", 0.404, 0.1326, 0.586], ["O", 0.1693, 0.924, 0.7134], ["O", 0.7133, 0.2925, 0.3326], ["O", 0.9779, 0.4868, 0.3147], ["O", 0.3409, 0.0098, 0.25], ["O", 0.7366, 0.4141, 0.5977], ["O", 0.4758, 0.5072, 0.7338], ["O", 0.5582, 0.8306, 0.6243], ["O", 0.1643, 0.6604, 0.2311], ["O", 0.4554, 0.3746, 0.8321], ["O", 0.6271, 0.5956, 0.6429], ["O", 0.4985, 0.1554, 0.8149], ["O", 0.801, 0.3697, 0.4423], ["O", 0.0475, 0.3099, 0.4326], ["O", 0.6311, 0.1477, 0.2197], ["O", 0.7809, 0.6724, 0.7385], ["O", 0.3316, 0.9625, 0.6174], ["O", 0.077, 0.5369, 0.4909], ["O", 0.0651, 0.6262, 0.7035], ["Ge", 0.0793, 0.0137, 0.5364], ["Zr", 0.5375, 0.7628, 0.2956], ["O", 0.0064, 0.4448, 0.7915], ["O", 0.2312, 0.4185, 0.5203], ["Zr", 0.9032, 0.5374, 0.7618], ["O", 0.7155, 0.7855, 0.2677], ["O", 0.5714, 0.6675, 0.8356], ["O", 0.7108, 0.0937, 0.402], ["O", 0.9583, 0.7452, 0.634], ["Zr", 0.2503, 0.6121, 0.5461], ["O", 0.6139, 0.3203, 0.9066], ["O", 0.7414, 0.4416, 0.8102], ["Zr", 0.1066, 0.0948, 0.7343], ["Ge", 0.4917, 0.998, 0.249], ["O", 0.9802, 0.622, 0.4067], ["O", 0.338, 0.5389, 0.6131], ["Zr", 0.6967, 0.3441, 0.5192], ["O", 0.2231, 0.7825, 0.521], ["O", 0.1776, 0.8728, 0.4307], ["O", 0.6862, 0.4095, 0.7075], ["O", 0.7177, 0.8808, 0.4627], ["O", 0.8305, 0.2622, 0.8796], ["Ge", 0.7144, 0.3105, 0.6542], ["Ge", 0.7274, 0.1434, 0.3368], ["O", 0.2922, 0.5111, 0.8077], ["Ge", 0.4708, 0.3127, 0.4346], ["O", 0.0868, 0.0802, 0.2555], ["Zr", 0.355, 0.9753, 0.474], ["Ge", 0.3205, 0.4934, 0.3468], ["Ge", 0.6644, 0.8511, 0.841], ["O", 0.8826, 0.1799, 0.3051], ["O", 0.8626, 0.6878, 0.3402], ["O", 0.2905, 0.6306, 0.3215], ["Zr", 0.1351, 0.9335, 0.2654], ["O", 0.0479, 0.3374, 0.6219], ["O", 0.3166, 0.8702, 0.7962], ["Ge", 0.0617, 0.4813, 0.6629], ["O", 0.8614, 0.2754, 0.5242], ["O", 0.2004, 0.4869, 0.7051], ["O", 0.1292, 0.6089, 0.6102], ["O", 0.9063, 0.0205, 0.3817], ["Ge", 0.1421, 0.6343, 0.2982], ["O", 0.5788, 0.7987, 0.3689], ["Zr", 0.4348, 0.6619, 0.6763], ["Ge", 0.493, 0.0039, 0.7934], ["O", 0.0159, 0.0664, 0.4836], ["Ge", 0.6117, 0.8105, 0.5598], ["Ge", 0.8903, 0.9416, 0.4406], ["O", 0.2924, 0.2699, 0.4367], ["O", 0.4496, 0.7381, 0.5297], ["O", 0.6068, 0.7873, 0.7215], ["O", 0.3297, 0.5268, 0.414], ["O", 0.227, 0.229, 0.6801], ["O", 0.5567, 0.3863, 0.4935], ["O", 0.1441, 0.7821, 0.3234], ["O", 0.1909, 0.3242, 0.3335], ["Ge", 0.8052, 0.6938, 0.276], ["Ge", 0.9524, 0.3712, 0.4668], ["O", 0.5246, 0.1361, 0.5384], ["Zr", 0.2388, 0.3199, 0.6141], ["O", 0.5798, 0.9482, 0.8357], ["O", 0.4648, 0.8941, 0.4488], ["O", 0.956, 0.7657, 0.2385], ["Ge", 0.7793, 0.8371, 0.7372], ["Ge", 0.452, 0.5151, 0.8037], ["O", 0.0199, 0.7213, 0.7965], ["O", 0.4523, 0.1473, 0.4299], ["O", 0.4685, 0.5515, 0.3077], ["Ge", 0.2265, 0.3795, 0.4543], ["O", 0.8842, 0.3824, 0.6878], ["O", 0.5929, 0.4323, 0.3902], ["Zr", 0.0328, 0.1296, 0.3232], ["O", 0.0882, 0.9633, 0.3405], ["O", 0.7281, 0.8928, 0.9043], ["O", 0.9174, 0.9655, 0.7019], ["O", 0.9847, 0.8298, 0.5383], ["O", 0.6897, 0.5076, 0.2758], ["Ge", 0.585, 0.3252, 0.8402], ["O", 0.8462, 0.5616, 0.5204], ["O", 0.257, 0.0555, 0.5316], ["O", 0.5634, 0.0355, 0.7308], ["O", 0.8102, 0.9092, 0.7999], ["Zr", 0.1499, 0.7931, 0.6547], ["Zr", 0.7837, 0.4744, 0.3689], ["O", 0.062, 0.1241, 0.5831], ["Ge", 0.6365, 0.537, 0.7035], ["Zr", 0.8841, 0.1646, 0.583], ["O", 0.4582, 0.8281, 0.2341], ["O", 0.5273, 0.1827, 0.6469], ["H", 0.6282, 0.231, 0.2299], ["H", 0.9564, 0.3946, 0.3014], ["H", 0.2658, 0.7093, 0.2238], ["H", 0.596, 0.4923, 0.2848], ["H", 0.8169, 0.1688, 0.8775], ["H", 0.6919, 0.3015, 0.9084], ["H", 0.8891, 0.314, 0.8503], ["H", 0.7822, 0.8486, 0.9135]]}, "structure_after_r2scan": {"lattice_angstrom": [[10.97, 0.0, 0.0], [-5.485, 9.5, 0.0], [0.0, 0.0, 25.744]], "sites_fractional": [["W", 0.1364, 0.646, 0.0655], ["S", 0.8036, 0.3133, 0.0048], ["S", 0.8038, 0.3137, 0.1262], ["W", 0.3032, 0.9798, 0.0657], ["S", 0.9701, 0.6469, 0.0047], ["S", 0.9702, 0.645, 0.1268], ["W", 0.1366, 0.1464, 0.0664], ["S", 0.8043, 0.8126, 0.0057], ["S", 0.8034, 0.8133, 0.1272], ["W", 0.3035, 0.4798, 0.0657], ["S", 0.9705, 0.1461, 0.0048], ["S", 0.9696, 0.1468, 0.127], ["W", 0.4705, 0.8133, 0.0655], ["S", 0.1369, 0.4795, 0.0045], ["S", 0.1367, 0.4795, 0.1265], ["W", 0.4698, 0.3134, 0.0655], ["S", 0.1361, 0.9796, 0.0054], ["S", 0.1373, 0.9792, 0.1276], ["W", 0.6366, 0.6463, 0.0662], ["S", 0.3026, 0.3124, 0.0048], ["S", 0.3038, 0.3137, 0.1269], ["W", 0.8036, 0.9801, 0.0658], ["S", 0.4706, 0.6464, 0.0047], ["S", 0.4697, 0.6467, 0.1268], ["W", 0.6365, 0.1465, 0.0656], ["S", 0.3035, 0.8133, 0.0046], ["S", 0.3037, 0.8132, 0.1259], ["W", 0.8035, 0.4802, 0.0655], ["S", 0.4691, 0.1459, 0.0048], ["S", 0.4697, 0.1469, 0.1261], ["W", 0.9704, 0.8124, 0.0665], ["S", 0.6365, 0.4808, 0.0049], ["S", 0.6368, 0.4795, 0.1269], ["W", 0.9703, 0.313, 0.0656], ["S", 0.637, 0.9803, 0.0047], ["S", 0.6368, 0.9797, 0.1263], ["Ge", 0.1734, 0.8891, 0.7806], ["O", 0.3915, 0.2848, 0.5898], ["O", 0.0928, 0.2499, 0.7703], ["Zr", 0.523, 0.9875, 0.657], ["Zr", 0.8055, 0.6464, 0.5863], ["O", 0.5781, 0.9971, 0.31], ["Ge", 0.1527, 0.4274, 0.7704], ["Ge", 0.6171, 0.9175, 0.4199], ["O", 0.9301, 0.8069, 0.4353], ["O", 0.7529, 0.9891, 0.5551], ["Zr", 0.0358, 0.7097, 0.4845], ["O", 0.1611, 0.0347, 0.799], ["Ge", 0.042, 0.8059, 0.3789], ["O", 0.696, 0.7155, 0.551], ["O", 0.7422, 0.1607, 0.6331], ["O", 0.3584, 0.7913, 0.6804], ["Ge", 0.4108, 0.1379, 0.5866], ["O", 0.174, 0.9287, 0.7121], ["O", 0.7171, 0.296, 0.3348], ["O", 0.9783, 0.4922, 0.3145], ["O", 0.3454, 0.0153, 0.252], ["O", 0.7426, 0.4171, 0.598], ["O", 0.4847, 0.5152, 0.7348], ["O", 0.5598, 0.8321, 0.6214], ["O", 0.1655, 0.6716, 0.2317], ["O", 0.4687, 0.3882, 0.834], ["O", 0.631, 0.596, 0.6424], ["O", 0.5102, 0.1717, 0.8057], ["O", 0.8045, 0.3727, 0.4429], ["O", 0.0491, 0.3099, 0.4327], ["O", 0.638, 0.1503, 0.2226], ["O", 0.7874, 0.6799, 0.7374], ["O", 0.3371, 0.9664, 0.6169], ["O", 0.0815, 0.5397, 0.4904], ["O", 0.0753, 0.6332, 0.7037], ["Ge", 0.0847, 0.0171, 0.5364], ["Zr", 0.5378, 0.765, 0.2963], ["O", 0.0178, 0.4531, 0.7913], ["O", 0.2312, 0.4179, 0.5204], ["Zr", 0.9124, 0.5436, 0.7624], ["O", 0.719, 0.7914, 0.2703], ["O", 0.5883, 0.6826, 0.8351], ["O", 0.7146, 0.0965, 0.4027], ["O", 0.9592, 0.7436, 0.6358], ["Zr", 0.2555, 0.6148, 0.5452], ["O", 0.6163, 0.3081, 0.9045], ["O", 0.7514, 0.4536, 0.8109], ["Zr", 0.1119, 0.1025, 0.7337], ["Ge", 0.4948, 0.0013, 0.2498], ["O", 0.9838, 0.6252, 0.4074], ["O", 0.3417, 0.5422, 0.6122], ["Zr", 0.7019, 0.3474, 0.5192], ["O", 0.2288, 0.7852, 0.521], ["O", 0.1829, 0.877, 0.4314], ["O", 0.6908, 0.4129, 0.708], ["O", 0.7195, 0.881, 0.463], ["O", 0.8236, 0.2467, 0.873], ["Ge", 0.7204, 0.3151, 0.6549], ["Ge", 0.7301, 0.1462, 0.3373], ["O", 0.3054, 0.5236, 0.8077], ["Ge", 0.4762, 0.3175, 0.4354], ["O", 0.0869, 0.0806, 0.2565], ["Zr", 0.3591, 0.9797, 0.4745], ["Ge", 0.3224, 0.4944, 0.347], ["Ge", 0.6782, 0.8673, 0.8392], ["O", 0.8857, 0.1827, 0.3061], ["O", 0.8671, 0.6956, 0.3426], ["O", 0.2892, 0.6287, 0.321], ["Zr", 0.1391, 0.9364, 0.2658], ["O", 0.0529, 0.3409, 0.6224], ["O", 0.3248, 0.8819, 0.7949], ["Ge", 0.0689, 0.487, 0.6629], ["O", 0.8678, 0.2799, 0.5247], ["O", 0.2096, 0.4939, 0.7047], ["O", 0.1339, 0.6119, 0.6095], ["O", 0.9038, 0.0168, 0.3815], ["Ge", 0.1438, 0.6384, 0.2982], ["O", 0.5741, 0.7976, 0.3703], ["Zr", 0.44, 0.6657, 0.6752], ["Ge", 0.502, 0.0139, 0.7915], ["O", 0.018, 0.0685, 0.4841], ["Ge", 0.6167, 0.8147, 0.5572], ["Ge", 0.8923, 0.943, 0.441], ["O", 0.2971, 0.2718, 0.4386], ["O", 0.4542, 0.7337, 0.527], ["O", 0.6142, 0.7943, 0.718], ["O", 0.33, 0.528, 0.4144], ["O", 0.2343, 0.2359, 0.6794], ["O", 0.5626, 0.3912, 0.4943], ["O", 0.149, 0.7862, 0.3251], ["O", 0.1949, 0.3233, 0.3355], ["Ge", 0.8085, 0.7001, 0.2784], ["Ge", 0.9559, 0.3737, 0.4667], ["O", 0.5319, 0.1411, 0.5396], ["Zr", 0.2444, 0.3244, 0.6132], ["O", 0.5807, 0.9513, 0.8342], ["O", 0.4722, 0.9014, 0.4513], ["O", 0.9585, 0.7678, 0.2411], ["Ge", 0.7864, 0.8443, 0.7342], ["Ge", 0.466, 0.5281, 0.8049], ["O", 0.0275, 0.7291, 0.7955], ["O", 0.4589, 0.1525, 0.4308], ["O", 0.4717, 0.5543, 0.3087], ["Ge", 0.2281, 0.3798, 0.4542], ["O", 0.8915, 0.3909, 0.688], ["O", 0.5965, 0.438, 0.391], ["Zr", 0.0343, 0.1307, 0.3237], ["O", 0.0938, 0.9683, 0.3416], ["O", 0.753, 0.9255, 0.9003], ["O", 0.9254, 0.9733, 0.6988], ["O", 0.9939, 0.834, 0.54], ["O", 0.6955, 0.5131, 0.2804], ["Ge", 0.594, 0.3315, 0.8392], ["O", 0.8516, 0.5651, 0.5212], ["O", 0.2632, 0.0619, 0.5318], ["O", 0.5736, 0.0381, 0.7292], ["O", 0.8188, 0.923, 0.7956], ["Zr", 0.1546, 0.797, 0.6537], ["Zr", 0.7873, 0.4798, 0.3688], ["O", 0.0666, 0.1265, 0.5835], ["Ge", 0.6427, 0.5414, 0.7036], ["Zr", 0.8894, 0.168, 0.5832], ["O", 0.4579, 0.8298, 0.2358], ["O", 0.5333, 0.1862, 0.647], ["H", 0.618, 0.2262, 0.2191], ["H", 0.9533, 0.4012, 0.299], ["H", 0.2665, 0.7158, 0.2236], ["H", 0.5994, 0.4941, 0.2873], ["H", 0.8372, 0.1688, 0.8817], ["H", 0.6931, 0.2872, 0.9054], ["H", 0.8998, 0.3083, 0.85], ["H", 0.8089, 0.8846, 0.9114]]}, "definitions": "The barrier for holes is the channel's valence edge less the insulator's, and that for electrons is the insulator's conduction edge less the channel's. By our own rule, the glass's valence edge passes over one filled level for every 20 anions, which in oxides usually puts it 0.2 to 0.7 eV under the highest, and with nitrogen can put it further. Its conduction edge passes over up to as many empty levels that are spread over fewer than ten atoms.", "run_times": ["r²SCAN and HSE06 on the channel in our DFT code, 2 runs (3 to 12 atoms): 22 to 28 s each on 16 vCPUs (AMD EPYC, Intel Xeon).", "melt, quench and vibrations of the glass with PET-MAD, 6 runs (105 atoms): 1,312 to 3,438 s each on 4 vCPUs (AMD EPYC, Intel Xeon).", "r²SCAN relaxation of the glass in our DFT code, 6 runs (105 atoms): 125 to 722 s each on 16 vCPUs (AMD EPYC, Intel Xeon).", "levels of the glass in our DFT code, once with HSE06 and twice with dielectric-dependent PBE0, 6 runs (105 atoms): 249 to 643 s each on 16 vCPUs (AMD EPYC, Intel Xeon).", "melt and quench of the film with PET-MAD, 16 runs (132 atoms): 806 to 3,617 s each on 4 vCPUs (AMD EPYC, Intel Xeon).", "relaxation of the sheet on the film with PET-MAD and D3, 16 runs (168 atoms): 382 to 946 s each on 4 vCPUs (AMD EPYC, Intel Xeon).", "r²SCAN+rVV10 relaxation of the stack in our DFT code, 16 runs (168 atoms): 64 to 128 s each on 16 vCPUs (AMD EPYC, Intel Xeon)."]}